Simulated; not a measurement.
{"formula": "LaMoF6", "space_group": "C2/m", "property": "electric field gradients and quadrupole couplings", "method": {"name": "r²SCAN+U (U = 2.7 eV on Mo)", "program": "dft", "known_error": "In our tests on 74 crystals, none a known magnet or with a U, 83 quadrupole couplings lay typically 10% from the measured ones, but small ones can be far off, and in four salts with nearly degenerate d orbitals Fe's Mössbauer splittings were mostly 1.6 to 3 times too large."}, "notes": ["The gradients are for atoms at rest. Vzz is the tensor's principal value of largest size. A coupling is the size of eQVzz/h, for the isotope's tabulated quadrupole moment Q (Stone, IAEA, INDC(NDS)-0833, 2021). A site's number counts its element's sites in the structure's order.", "The gradients are those of the magnetic state, whose order, uneven filling of the orbitals or slight distortion can give a site a gradient or an asymmetry that the structure's symmetry forbids. Where it makes a site's atoms differ, the largest is given. An NQR line leaves out the hyperfine field of that order, which would split it.", "The remaining notes are on the crystal's structure and ground state.", "The gap in r²SCAN+U may be too narrow, but a U on Mo or W can also open a gap in a crystal that is really a metal.", "r²SCAN+U can choose the wrong magnetic order, or give one to a crystal that really has none."], "caution": "The crystal's structure or ground state is in some doubt; see the notes after the results.", "structure": {"cell": {"a": 6.661, "b": 6.4, "c": 5.652, "beta": 108.71}, "sites": [["La", "2a", 0, 0, 0], ["Mo", "2d", 0, 0.5, 0.5], ["F", "4i", 0.1828, 0, 0.4461], ["F", "8j", 0.1058, 0.2994, 0.8031]], "relaxed_in": "r²SCAN+U (U = 2.7 eV on Mo)", "starting_structure": "a calculated one from the Alexandria database"}, "values": {"sites": {"La": {"Vzz_1e21_V_per_m2": 20.2, "asymmetry": 0.26, "Vzz_axis": "at 76° to its shortest bond (to F)", "isotope": "139La", "quadrupole_coupling_size_MHz": 100, "highest_NQR_line_MHz": 21.4}, "Mo": {"Vzz_1e21_V_per_m2": -7.13, "asymmetry": 0.55, "isotope": "95Mo", "quadrupole_coupling_size_MHz": 3.79, "highest_NQR_line_MHz": 1.08}, "F1": {"Vzz_1e21_V_per_m2": 6.63, "asymmetry": 0.54}, "F2": {"Vzz_1e21_V_per_m2": 6.94, "asymmetry": 0.58}}}, "ground_state": {"method": "r²SCAN+U", "program": "dft", "energy_above_hull_meV_per_atom": 89, "magnetic_order": "ferromagnetic", "kind_of_order_is_decided_in_this_method": false}, "notes_on_the_results": {"notes": ["The remaining notes are on the crystal's structure and ground state.", "The magnetic order is undecided, since the lowest states are too close to rank with confidence."]}, "run_times": {"this_property": ["r²SCAN+U single point with electric field gradients (8 atoms, 384 k-points, spin-polarised): 17 s on 16 vCPUs (AMD EPYC)."]}}